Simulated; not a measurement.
{"formula": "Ag2TeO4", "space_group": "C2/m", "property": "phonon spectrum", "method": {"name": "harmonic phonons by finite displacements in r²SCAN", "program": "The DFT code for the forces and phonopy 4.13 for the interpolation, with our own scripts for the force constants and sums", "known_error": "In our tests on crystals that r²SCAN makes metals without moments, the entropy at 298 K was typically 2% from the measured one and at worst 13% too low (13 crystals), the highest optical frequency at Γ, without any longitudinal shift, typically 4% and at worst 14% (14), and the zone's boundary wasn't tested."}, "notes": ["The force constants are from frozen waves at 14 distinct wavevectors, on a superlattice that is at least 12 Å across.", "The electrons are smeared by 0.15 eV, which weakens any anomaly that comes from the Fermi surface.", "The sums over the modes are given whether or not the crystal survives to each temperature, and leave out anharmonicity, thermal expansion and the electrons' part.", "The k-points can move a metal's low modes far: in our tests a denser mesh raised one by half in one metal, and made a large imaginary one real in another.", "An instability that the Fermi surface causes between the calculated wavevectors could be missed, as could a weak one to a uniform strain.", "The Debye temperature is that of a Debye spectrum with the same mean frequency, and can lie far from the usual one, which rests on the sound waves.", "A negative frequency is an imaginary one.", "Wavevectors q are in the reciprocal axes of the conventional cell.", "The values leave out spin–orbit coupling.", "The remaining notes are on the crystal's structure and ground state.", "r²SCAN puts Cu's and Ag's filled d levels too high, so such a compound's gap is typically 0.8 to 1.5 eV too narrow, and can close."], "caution": "Some of these results are doubtful; see the notes after them.", "values": {"has_imaginary_modes": false, "highest_frequency_cm-1": 736, "optical_frequencies_at_gamma_cm-1": [59, 70, 81, 101, 131, 213, 219, 232, 263, 361, 384, 418, 421, 436, 532, 593, 686, 689], "frequencies_at_zone_boundary_cm-1": {"q = (1, 0, 1/2)": [36, 45, 60, 66, 72, 73, 122, 125, 224, 232, 237, 254, 354, 401, 419, 423, 440, 555, 594, 667, 723], "q = (1, 0, 0)": [37, 42, 64, 65, 76, 105, 134, 144, 156, 208, 226, 253, 375, 399, 423, 425, 434, 558, 577, 665, 736], "q = (0, 0, 1/2)": [39, 47, 65, 69, 71, 114, 132, 140, 156, 187, 220, 264, 379, 403, 409, 419, 438, 576, 590, 685, 689], "q = (1/2, 1/2, 1/2)": [57, 71, 82, 98, 114, 133, 138, 192, 212, 259, 274, 325, 338, 389, 427, 465, 480, 494, 561, 663, 689], "q = (1/2, 1/2, 0)": [74, 76, 91, 96, 100, 123, 136, 195, 205, 274, 274, 333, 341, 398, 419, 474, 475, 492, 566, 663, 690]}, "dispersion_cm-1": {"(ζ, 0, 0)": {"ζ = 0": [0, 0, 0, 59, 70, 81, 101, 131, 213, 219, 232, 263, 361, 384, 418, 421, 436, 532, 593, 686, 689], "ζ = 1/4*": [11, 16, 38, 57, 72, 83, 101, 132, 206, 220, 231, 261, 363, 387, 419, 421, 436, 536, 592, 676, 700], "ζ = 1/2": [22, 32, 53, 74, 74, 86, 103, 136, 189, 222, 225, 258, 367, 392, 422, 422, 436, 544, 587, 668, 716], "ζ = 3/4*": [31, 47, 49, 76, 78, 102, 114, 142, 170, 214, 225, 255, 373, 397, 423, 424, 435, 554, 581, 665, 730], "ζ = 1": [37, 42, 64, 65, 76, 105, 134, 144, 156, 208, 226, 253, 375, 399, 423, 425, 434, 558, 577, 665, 736]}, "(0, ζ, 0)": {"ζ = 0": [0, 0, 0, 59, 70, 81, 101, 131, 213, 219, 232, 263, 361, 384, 418, 421, 436, 532, 593, 686, 689], "ζ = 1/4*": [40, 56, 68, 74, 97, 115, 127, 199, 203, 249, 270, 318, 337, 396, 398, 448, 486, 513, 580, 682, 686], "ζ = 1/2": [75, 75, 87, 97, 101, 126, 134, 191, 206, 274, 274, 331, 343, 397, 419, 474, 483, 484, 566, 664, 689], "ζ = 3/4*": [56, 64, 88, 90, 100, 126, 127, 148, 197, 251, 251, 318, 335, 397, 403, 450, 462, 525, 574, 662, 712], "ζ = 1": [37, 42, 64, 65, 76, 105, 134, 144, 156, 208, 226, 253, 375, 399, 423, 425, 434, 558, 577, 665, 736]}, "(0, 0, ζ)": {"ζ = 0": [0, 0, 0, 59, 70, 81, 101, 131, 213, 219, 232, 263, 361, 384, 418, 421, 436, 532, 593, 686, 689], "ζ = 1/8*": [-11, 18, 43, 58, 70, 79, 107, 129, 203, 220, 230, 263, 364, 387, 417, 423, 435, 539, 593, 685, 689], "ζ = 1/4*": [-9, 35, 55, 70, 73, 90, 114, 128, 181, 219, 221, 263, 371, 395, 413, 424, 433, 554, 593, 684, 689], "ζ = 3/8*": [26, 52, 52, 69, 76, 114, 122, 133, 160, 201, 220, 264, 377, 401, 410, 421, 436, 569, 591, 685, 689], "ζ = 1/2": [39, 47, 65, 69, 71, 114, 132, 140, 156, 187, 220, 264, 379, 403, 409, 419, 438, 576, 590, 685, 689]}}, "density_of_states": {"bin_width_cm-1": 40, "percent_of_modes": [1, 13, 13, 8, 4, 6, 8, 3, 4, 6, 7, 6, 3, 3, 5, 0, 4, 5, 0]}, "mean_frequency_cm-1": 301, "mean_frequency_by_element_cm-1": {"Ag": 101, "Te": 230, "O": 418}, "debye_temperature_of_the_mean_frequency_K": 577, "widest_gap_cm-1": 66, "branch_groups": [{"branches": 19, "range_cm-1": [0, 595], "kinetic_energy_percent": {"O": 53, "Ag": 32, "Te": 15}}, {"branches": 2, "range_cm-1": [661, 736], "kinetic_energy_percent": {"O": 92}}], "zero_point_energy_meV_per_atom": 55.9, "vibrational_free_energy_meV_per_atom": {"50 K": 55, "100 K": 52, "200 K": 38, "298 K": 16, "600 K": -91, "1000 K": -288}, "vibrational_entropy_J_per_K_mol_atoms": {"50 K": 3.3, "100 K": 8.7, "200 K": 18.2, "298 K": 25.6, "600 K": 41.1, "1000 K": 53.3}, "isochoric_heat_capacity_J_per_K_mol_atoms": {"50 K": 5.6, "100 K": 10.5, "200 K": 16.9, "298 K": 20.2, "600 K": 23.5, "1000 K": 24.4}, "isochoric_specific_heat_at_298_K_J_per_g_K": 0.347, "mean_on_site_force_constant_N_per_m": {"Ag": 86, "Te": 599, "O": 191}, "rms_displacement_along_one_axis_at_298_K_Å": null, "rms_displacement_along_one_axis_at_0_K_Å": null, "rms_displacement_by_axis_at_298_K_Å": null}, "structure": {"cell": {"a": 12.601, "b": 3.087, "c": 5.212, "beta": 111.35}, "sites": [["Ag", "4i", 0.301, 0, 0.334], ["Te", "2a", 0, 0, 0], ["O", "4i", 0.1417, 0, 0.9636], ["O", "4i", 0.4508, 0, 0.7323]], "relaxed_in": "r²SCAN", "starting_structure": "a calculated one from the Alexandria database"}, "ground_state": {"method": "r²SCAN", "program": "dft", "energy_above_hull_meV_per_atom": 44, "magnetic_order": "none"}, "notes_on_the_results": {"notes": ["No mode is imaginary at the wavevectors that were calculated. Between them the interpolation dips to 15i cm⁻¹ in a few modes, which is probably its own error. Calculated directly at q = (0, 0, 1/5), where it gave 13i, the lowest mode is 19 cm⁻¹.", "The zone's boundary is listed only where a wave doubles the cell. The softest mode there has 69% of its kinetic energy on Ag and 22% on Te. Ag moves furthest.", "The displacements are unsettled and may be far off, and the sums at 50 to 200 K are less sure than the rest, since they rest on the longest waves, which the interpolation makes too soft.", "It's calculated as a metal, without LO–TO splitting, so if the real crystal has a gap, the top of each band of modes may be too low.", "The dispersion's lines are in the reciprocal axes of the conventional cell, and run from Γ up to the wave that doubles the primitive cell. A point with * is interpolated, which is least sure for the lowest branches, and can make a real mode imaginary. Here the interpolation may well make the lowest modes too soft.", "The remaining notes are on the crystal's structure and ground state.", "The crystal lies 44 meV per atom above another structure of this formula, one from the Materials Project in space group C2/c."]}, "run_times": {"this_property": ["r²SCAN single point, 143 runs: from 12 s (7 atoms, 1,024 k-points) to 3.0 min (28 atoms, 256 k-points) on 16 vCPUs, summing to 3.2 h.", "phonopy, phonon spectrum and thermal properties from given force constants (7 atoms): 2 s on 4 vCPUs (AMD EPYC).", "phonopy, phonon density of states from given force constants (7 atoms): 2 s on 4 vCPUs (AMD EPYC).", "phonopy, phonon dispersion from given force constants (7 atoms): 2 s on 4 vCPUs (AMD EPYC).", "Together these used 51 vCPU-hours."]}}